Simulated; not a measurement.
{"material": "CoSn₂ on Si(111)", "family": "metallic compounds on silicon and germanium", "design": {"semiconductor": "Si", "face": "(111)", "contact": "CoSn2"}, "name": "CoSn₂ on Si(111)", "semiconductor": "Si", "semiconductor_face": "(111)", "contact": "CoSn2", "contact_structure": "relaxed from COD 1524261", "contact_space_group": "I4/mcm", "spin": "none, so any magnetic order is left out", "terminating_element": null, "segregated_element": null, "method": "Periodic cells of alternating semiconductor and contact, each with two interfaces and its own orientation of the contact, which takes the strain. The learned potential PET-MAD chose each cell's endings and arrangement. Our DFT code then relaxed all but the semiconductor's middle in r²SCAN (PAW, 480 eV). A barrier joins r²SCAN's Fermi level to the bulk's HSE06 band edges through the electrostatic potential in that middle, with spin–orbit coupling in the valence edge. It and the interface energy are means of the cell's two interfaces. The interface energy is against the bulk semiconductor and the strained contact, whose strain energy is the learned potential's, at the chemical potentials given, which are in the middle of any range that is left free, and against the pure element for any added atoms. That with no reservoir has each cell at the potentials that favour it least, of those that the two crystals allow. A relaxation has settled once its forces are under 0.12 eV/Å and the next step promises under 0.03 eV, or once they are under 0.35 eV/Å and two steps have gained under 0.03 eV.", "check_against_measurements": {"summary": "This method failed its comparison with measurements on such contacts. Against published barriers of 12 compound contacts on Si and Ge, half of them sputtered nitrides and most with one reading, it was 0.30 eV off (root mean square). The difference between two contacts was 0.36 eV off, which is worse than the 0.26 eV of predicting none, and had the right sign in only 7 of 18 pairs that differ by 0.2 eV or more. Three of the nitrides, including the worst miss, had an amorphous layer at the interface, which the calculation lacks, but it fails without them too. SiGe and interface energies are unchecked. So these values are this method's, and aren't known to be a real contact's.", "properties": {}}, "notes": ["every interface is clean and at 0 K; the search lets the outer 3 to 4 Å of each crystal mix, which for a reactive metal can take up most or all of the contact, as that may be only 11 Å thick", "the search is short and can miss the lowest arrangement, and the barriers have no image lowering or band bending", "the k-mesh is shifted to leave out the zone's centre, so states at a band's very edge aren't sampled; a negative barrier means that the Fermi level lies in the band, and its size is rough", "VASP supplied the band edges' small steps from the k-mesh to the true extrema, and the spin–orbit shift"], "caution": "Some of these results are doubtful; see the notes after them.", "electron_barrier_eV": 0.64, "hole_barrier_eV": 0.47, "hse06_band_gap_eV": 1.12, "interface_energy_J_per_m2": 0.57, "interface_energy_with_no_reservoir_J_per_m2": 0.57, "values_are": "means over the cells", "cells_without_a_result": 0, "barrier_standard_error_eV": 0.07, "barrier_standard_error_is": "from the 0.14 eV by which such a contact's cells usually scatter", "chemical_potentials_against_the_elements_eV": {"Si": 0.0, "Co": 0.03, "Sn": 0.03}, "cells": [{"contact_face": "(100)", "contact_strains_percent": [6.2, 5.6], "area_angstrom2": 76.9, "formula": "Co24Si96Sn32", "electron_barrier_eV": 0.65, "hole_barrier_eV": 0.47, "interface_energy_J_per_m2": 0.02, "k_mesh": [4, 2, 1], "largest_force_eV_per_angstrom": 0.057, "relaxation_settled": true, "thickest_mixed_layer_angstrom": 0.4, "contact_atoms": 56, "contact_atoms_over_3.6_angstrom_from_the_semiconductors": 28, "structure_from_the_learned_potential": {"lattice_angstrom": [[0.0, 6.662, 0.0], [-11.539, 0.0, 0.0], [-3.212, 0.02, 37.846]], "species": ["Co", "Co", "Co", "Co", "Sn", "Sn", "Sn", "Sn", "Sn", "Sn", "Sn", "Sn", "Co", "Co", "Si", "Co", "Si", "Si", "Si", "Co", "Co", "Co", "Si", "Si", "Si", "Si", "Si", "Si", "Si", "Si", "Si", "Si", "Si", "Si", "Si", "Si", "Si", "Si", "Si", "Si", "Si", "Si", "Si", "Si", "Si", "Si", "Si", "Si", "Si", "Si", "Si", "Si", "Si", "Si", "Si", "Si", "Si", "Si", "Si", "Si", "Si", "Si", "Si", "Si", "Si", "Si", "Si", "Si", "Si", "Si", "Si", "Si", "Si", "Si", "Si", "Si", "Si", "Si", "Si", "Si", "Si", "Si", "Si", "Si", "Si", "Si", "Si", "Si", "Si", "Si", "Si", "Si", "Si", "Si", "Si", "Si", "Si", "Si", "Si", "Si", "Si", "Si", "Si", "Si", "Si", "Si", "Si", "Si", "Si", "Co", "Co", "Si", "Co", "Si", "Co", "Si", "Si", "Si", "Co", "Co", "Sn", "Sn", "Sn", "Sn", "Sn", "Sn", "Sn", "Sn", "Co", "Co", "Co", "Co", "Sn", "Sn", "Sn", "Sn", "Sn", "Sn", "Sn", "Sn", "Co", "Co", "Co", "Co", "Sn", "Sn", "Sn", "Sn", "Sn", "Sn", "Sn", "Sn"], "cartesian_positions_angstrom": [[-2.191, 3.534, -15.97], [-7.496, 3.369, -15.988], [-10.133, 3.392, -15.909], [-4.903, 3.299, -15.872], [-6.25, 5.537, -15.0], [-3.225, 1.428, -14.852], [-9.318, 1.227, -14.629], [-0.368, 3.981, -14.167], [-6.264, 2.068, -14.064], [-3.508, 4.574, -14.041], [-8.778, 4.372, -13.966], [-0.657, 0.2, -13.505], [-7.775, 6.638, -12.897], [-3.284, 0.216, -12.617], [-5.782, 5.49, -12.085], [-10.004, 1.144, -11.905], [-3.8, 2.263, -11.831], [-0.114, 2.687, -11.81], [-7.854, 2.087, -11.762], [-5.779, 1.121, -11.686], [-7.733, 4.365, -11.61], [-3.829, 4.497, -11.588], [-9.532, 5.651, -11.458], [-1.915, 5.736, -11.261], [-5.786, 3.342, -10.724], [-9.633, 3.268, -10.675], [-2.001, 3.377, -10.586], [-7.385, 6.528, -10.539], [-4.176, 6.601, -10.519], [-11.434, 0.054, -10.519], [-5.768, 3.348, -8.322], [-9.622, 3.321, -8.296], [-1.925, 3.33, -8.239], [-7.66, 6.661, -8.212], [-3.86, 6.677, -8.206], [-11.506, 6.665, -8.191], [-7.691, 4.424, -7.477], [-3.859, 4.438, -7.465], [-9.587, 1.122, -7.458], [-1.913, 1.111, -7.46], [-11.53, 4.424, -7.462], [-5.764, 1.156, -7.447], [-5.77, 1.11, -5.104], [-7.693, 4.442, -5.104], [-1.923, 1.11, -5.104], [-3.846, 4.442, -5.104], [-9.616, 1.11, -5.104], [0.0, 4.442, -5.104], [-3.846, 2.221, -4.318], [-5.77, 5.552, -4.318], [0.0, 2.221, -4.318], [-1.923, 5.552, -4.318], [-7.693, 2.221, -4.318], [-9.616, 5.552, -4.318], [-3.846, 2.221, -1.963], [-5.77, 5.552, -1.963], [0.0, 2.221, -1.963], [-1.923, 5.552, -1.963], [-7.693, 2.221, -1.963], [-9.616, 5.552, -1.963], [-1.923, 3.331, -1.178], [-3.846, 6.662, -1.178], [-9.616, 3.331, -1.178], [0.0, 6.662, -1.178], [-5.77, 3.331, -1.178], [-7.693, 6.662, -1.178], [-1.923, 3.331, 1.178], [-3.846, 6.662, 1.178], [-9.616, 3.331, 1.178], [0.0, 6.662, 1.178], [-5.77, 3.331, 1.178], [-7.693, 6.662, 1.178], [0.0, 4.442, 1.963], [-1.923, 1.11, 1.963], [-7.693, 4.442, 1.963], [-9.616, 1.11, 1.963], [-3.846, 4.442, 1.963], [-5.77, 1.11, 1.963], [0.0, 4.442, 4.318], [-1.923, 1.11, 4.318], [-7.693, 4.442, 4.318], [-9.616, 1.11, 4.318], [-3.846, 4.442, 4.318], [-5.77, 1.11, 4.318], [-9.616, 5.552, 5.104], [0.0, 2.221, 5.104], [-5.77, 5.552, 5.104], [-7.693, 2.221, 5.104], [-1.923, 5.552, 5.104], [-3.846, 2.221, 5.104], [-3.859, 2.219, 7.463], [-11.543, 2.247, 7.462], [-7.696, 2.223, 7.464], [-9.616, 5.535, 7.459], [-1.946, 5.561, 7.458], [-5.774, 5.539, 7.462], [-7.7, 6.66, 8.228], [-0.005, 0.008, 8.198], [-1.938, 3.344, 8.231], [-5.774, 3.324, 8.274], [-3.863, 0.0, 8.259], [-9.619, 3.322, 8.281], [-11.398, 6.55, 10.511], [-7.684, 6.644, 10.589], [-1.935, 3.276, 10.576], [-3.926, 0.002, 10.619], [-5.793, 3.304, 10.653], [-9.547, 3.36, 10.648], [-3.824, 4.405, 11.619], [-5.787, 5.566, 11.581], [-7.68, 2.256, 11.572], [-1.85, 0.975, 11.545], [-9.666, 5.474, 11.646], [-0.138, 4.377, 11.732], [-3.792, 2.135, 11.635], [-7.672, 4.468, 11.844], [-9.642, 1.122, 11.779], [-5.756, 1.112, 11.867], [-0.041, 0.216, 12.728], [-7.742, 0.117, 12.927], [-0.725, 2.566, 13.747], [-3.795, 5.147, 14.181], [-7.004, 2.443, 14.058], [-9.564, 4.612, 14.036], [-3.772, 1.855, 14.238], [-9.7, 1.096, 14.683], [-0.909, 5.68, 14.842], [-6.584, 5.636, 14.852], [-5.246, 3.398, 15.783], [-2.225, 3.566, 15.799], [-10.854, 3.264, 15.814], [-8.058, 3.772, 15.965], [-9.401, 5.778, 16.962], [-3.517, 5.456, 17.271], [-6.338, 1.204, 16.882], [-0.854, 1.244, 16.874], [-6.522, 4.64, 17.908], [-0.568, 4.491, 17.86], [-9.325, 2.335, 17.781], [-3.611, 2.356, 17.857], [-7.858, 0.229, 18.91], [-2.207, 0.332, 19.035], [-10.873, 0.03, 18.936], [-4.972, 0.228, 18.924], [-0.644, 2.301, 19.928], [-6.552, 2.408, 19.886], [-9.346, 4.549, 19.904], [-3.589, 4.581, 20.218], [-9.376, 1.197, 20.83], [-3.644, 1.449, 21.168], [-0.811, 5.701, 20.967], [-6.394, 5.83, 20.916]]}, "structure_relaxed_in_r2scan": {"lattice_angstrom": [[0.0, 6.662, 0.0], [-11.539, 0.0, 0.0], [-3.133, -0.013, 37.801]], "species": ["Co", "Co", "Co", "Co", "Sn", "Sn", "Sn", "Sn", "Sn", "Sn", "Sn", "Sn", "Co", "Co", "Si", "Co", "Si", "Si", "Si", "Co", "Co", "Co", "Si", "Si", "Si", "Si", "Si", "Si", "Si", "Si", "Si", "Si", "Si", "Si", "Si", "Si", "Si", "Si", "Si", "Si", "Si", "Si", "Si", "Si", "Si", "Si", "Si", "Si", "Si", "Si", "Si", "Si", "Si", "Si", "Si", "Si", "Si", "Si", "Si", "Si", "Si", "Si", "Si", "Si", "Si", "Si", "Si", "Si", "Si", "Si", "Si", "Si", "Si", "Si", "Si", "Si", "Si", "Si", "Si", "Si", "Si", "Si", "Si", "Si", "Si", "Si", "Si", "Si", "Si", "Si", "Si", "Si", "Si", "Si", "Si", "Si", "Si", "Si", "Si", "Si", "Si", "Si", "Si", "Si", "Si", "Si", "Si", "Si", "Si", "Co", "Co", "Si", "Co", "Si", "Co", "Si", "Si", "Si", "Co", "Co", "Sn", "Sn", "Sn", "Sn", "Sn", "Sn", "Sn", "Sn", "Co", "Co", "Co", "Co", "Sn", "Sn", "Sn", "Sn", "Sn", "Sn", "Sn", "Sn", "Co", "Co", "Co", "Co", "Sn", "Sn", "Sn", "Sn", "Sn", "Sn", "Sn", "Sn"], "cartesian_positions_angstrom": [[-2.166, 3.504, -15.917], [-7.555, 3.162, -15.911], [-10.216, 3.462, -15.842], [-4.932, 3.361, -15.834], [-6.243, 5.491, -14.976], [-3.292, 1.386, -14.861], [-9.296, 1.25, -14.614], [-0.39, 3.962, -14.016], [-6.235, 2.003, -14.054], [-3.487, 4.525, -13.988], [-8.773, 4.356, -13.952], [-0.688, 0.28, -13.587], [-7.67, 6.591, -12.963], [-3.287, 0.219, -12.596], [-5.802, 5.48, -12.005], [-9.834, 1.103, -11.834], [-3.791, 2.261, -11.802], [-0.085, 2.522, -11.743], [-7.782, 2.114, -11.754], [-5.756, 1.101, -11.631], [-7.75, 4.352, -11.578], [-3.834, 4.493, -11.57], [-9.584, 5.578, -11.511], [-1.84, 5.643, -11.4], [-5.762, 3.332, -10.703], [-9.632, 3.253, -10.639], [-1.972, 3.342, -10.573], [-7.532, 6.57, -10.589], [-4.128, 6.56, -10.523], [-11.44, 0.054, -10.53], [-5.77, 3.347, -8.322], [-9.629, 3.33, -8.274], [-1.925, 3.347, -8.235], [-7.682, 6.673, -8.237], [-3.848, 6.688, -8.208], [-11.521, 6.686, -8.195], [-7.69, 4.432, -7.484], [-3.862, 4.444, -7.466], [-9.598, 1.129, -7.452], [-1.915, 1.131, -7.454], [-11.536, 4.443, -7.462], [-5.771, 1.147, -7.458], [-5.77, 1.11, -5.104], [-7.693, 4.442, -5.104], [-1.923, 1.11, -5.104], [-3.846, 4.442, -5.104], [-9.616, 1.11, -5.104], [0.0, 4.442, -5.104], [-3.846, 2.221, -4.318], [-5.77, 5.552, -4.318], [0.0, 2.221, -4.318], [-1.923, 5.552, -4.318], [-7.693, 2.221, -4.318], [-9.616, 5.552, -4.318], [-3.846, 2.221, -1.963], [-5.77, 5.552, -1.963], [0.0, 2.221, -1.963], [-1.923, 5.552, -1.963], [-7.693, 2.221, -1.963], [-9.616, 5.552, -1.963], [-1.923, 3.331, -1.178], [-3.846, 6.662, -1.178], [-9.616, 3.331, -1.178], [0.0, 6.662, -1.178], [-5.77, 3.331, -1.178], [-7.693, 6.662, -1.178], [-1.923, 3.331, 1.178], [-3.846, 6.662, 1.178], [-9.616, 3.331, 1.178], [0.0, 6.662, 1.178], [-5.77, 3.331, 1.178], [-7.693, 6.662, 1.178], [0.0, 4.442, 1.963], [-1.923, 1.11, 1.963], [-7.693, 4.442, 1.963], [-9.616, 1.11, 1.963], [-3.846, 4.442, 1.963], [-5.77, 1.11, 1.963], [0.0, 4.442, 4.318], [-1.923, 1.11, 4.318], [-7.693, 4.442, 4.318], [-9.616, 1.11, 4.318], [-3.846, 4.442, 4.318], [-5.77, 1.11, 4.318], [-9.616, 5.552, 5.104], [0.0, 2.221, 5.104], [-5.77, 5.552, 5.104], [-7.693, 2.221, 5.104], [-1.923, 5.552, 5.104], [-3.846, 2.221, 5.104], [-3.865, 2.222, 7.461], [-11.547, 2.246, 7.467], [-7.698, 2.23, 7.467], [-9.62, 5.543, 7.462], [-1.95, 5.558, 7.454], [-5.778, 5.546, 7.465], [-7.703, 6.663, 8.239], [-0.015, 0.004, 8.205], [-1.945, 3.342, 8.228], [-5.776, 3.331, 8.275], [-3.864, 0.001, 8.256], [-9.622, 3.328, 8.272], [-11.443, 6.513, 10.534], [-7.698, 6.694, 10.591], [-1.951, 3.294, 10.563], [-3.92, 0.013, 10.604], [-5.789, 3.321, 10.636], [-9.561, 3.365, 10.626], [-3.85, 4.426, 11.615], [-5.794, 5.594, 11.596], [-7.709, 2.274, 11.573], [-1.867, 1.031, 11.59], [-9.68, 5.494, 11.623], [-0.101, 4.309, 11.698], [-3.796, 2.161, 11.626], [-7.675, 4.492, 11.793], [-9.639, 1.132, 11.788], [-5.772, 1.14, 11.84], [-0.038, 0.299, 12.706], [-7.759, 0.13, 12.931], [-0.711, 2.607, 13.799], [-3.747, 5.143, 14.18], [-7.009, 2.494, 14.028], [-9.525, 4.671, 14.036], [-3.753, 1.89, 14.202], [-9.691, 1.096, 14.685], [-0.886, 5.728, 14.802], [-6.509, 5.648, 14.793], [-5.272, 3.336, 15.75], [-2.189, 3.61, 15.785], [-10.748, 3.237, 15.824], [-8.014, 3.847, 15.948], [-9.366, 5.775, 17.014], [-3.43, 5.456, 17.301], [-6.262, 1.15, 16.831], [-0.764, 1.163, 16.949], [-6.463, 4.618, 17.859], [-0.521, 4.378, 17.815], [-9.185, 2.358, 17.71], [-3.588, 2.359, 17.808], [-7.8, 0.348, 18.801], [-2.336, 0.416, 19.095], [-10.964, -0.128, 18.974], [-4.987, 0.103, 18.864], [-0.683, 2.305, 19.95], [-6.525, 2.43, 19.881], [-9.48, 4.439, 19.964], [-3.613, 4.636, 20.22], [-9.378, 1.147, 20.757], [-3.628, 1.505, 21.118], [-0.909, 5.736, 20.976], [-6.466, 5.77, 20.863]]}}, {"contact_face": "(110)", "contact_strains_percent": [-1.3, -6.3], "area_angstrom2": 89.7, "formula": "Co34Si114Sn48", "electron_barrier_eV": 0.65, "hole_barrier_eV": 0.47, "interface_energy_J_per_m2": 0.58, "depth_of_the_deepest_atom_whose_bonding_differs_from_the_bulks_angstrom": 4.0, "k_mesh": [4, 4, 1], "largest_force_eV_per_angstrom": 0.053, "relaxation_settled": true, "thickest_mixed_layer_angstrom": 1.6, "contact_atoms": 82, "contact_atoms_over_3.6_angstrom_from_the_semiconductors": 48, "structure_from_the_learned_potential": {"lattice_angstrom": [[-1.923, 9.993, 0.0], [-7.693, -6.662, 0.0], [-0.248, 3.275, 40.522]], "species": ["Sn", "Sn", "Sn", "Sn", "Sn", "Sn", "Sn", "Sn", "Sn", "Sn", "Co", "Sn", "Sn", "Co", "Co", "Co", "Co", "Co", "Co", "Co", "Si", "Si", "Si", "Si", "Si", "Si", "Si", "Si", "Co", "Si", "Si", "Si", "Si", "Si", "Si", "Si", "Si", "Si", "Si", "Si", "Si", "Si", "Si", "Si", "Si", "Si", "Si", "Si", "Si", "Si", "Si", "Si", "Si", "Si", "Si", "Si", "Si", "Si", "Si", "Si", "Si", "Si", "Si", "Si", "Si", "Si", "Si", "Si", "Si", "Si", "Si", "Si", "Si", "Si", "Si", "Si", "Si", "Si", "Si", "Si", "Si", "Si", "Si", "Si", "Si", "Si", "Si", "Si", "Si", "Si", "Si", "Si", "Si", "Si", "Si", "Si", "Si", "Si", "Si", "Si", "Si", "Si", "Si", "Si", "Si", "Si", "Si", "Si", "Si", "Si", "Si", "Si", "Si", "Si", "Si", "Si", "Si", "Si", "Si", "Si", "Si", "Si", "Si", "Si", "Si", "Si", "Si", "Co", "Si", "Si", "Si", "Si", "Si", "Si", "Si", "Si", "Co", "Co", "Co", "Co", "Co", "Co", "Co", "Sn", "Co", "Sn", "Sn", "Sn", "Sn", "Sn", "Sn", "Sn", "Sn", "Sn", "Sn", "Sn", "Sn", "Sn", "Sn", "Sn", "Co", "Co", "Co", "Co", "Co", "Co", "Co", "Co", "Sn", "Sn", "Sn", "Sn", "Sn", "Sn", "Sn", "Sn", "Sn", "Sn", "Sn", "Sn", "Sn", "Sn", "Sn", "Sn", "Co", "Co", "Co", "Co", "Co", "Co", "Co", "Co", "Sn", "Sn", "Sn", "Sn"], "cartesian_positions_angstrom": [[-8.107, -2.47, -14.221], [-2.259, -1.366, -14.234], [-5.183, 5.762, -14.17], [-3.189, 3.582, -14.158], [-4.262, 0.846, -14.14], [-9.044, 2.597, -14.102], [-6.105, -4.608, -14.1], [-7.084, 0.328, -14.088], [-2.312, 6.594, -12.317], [-6.09, 3.078, -12.21], [-4.732, 7.17, -12.163], [-5.266, -1.869, -12.15], [-1.268, 1.266, -12.08], [-7.758, -1.14, -12.041], [-3.256, -0.325, -12.085], [-7.255, -3.49, -11.934], [-8.079, 1.498, -11.923], [-8.405, 4.066, -11.902], [-3.894, 4.653, -11.867], [-3.659, 2.188, -11.902], [-1.676, 3.987, -11.172], [-1.983, -1.453, -10.684], [-5.63, -4.285, -10.574], [-6.926, 0.204, -10.488], [-4.478, 0.593, -10.476], [-9.312, 2.651, -10.447], [-5.015, 5.916, -10.392], [-4.05, 3.331, -10.056], [-7.751, -2.179, -9.649], [-1.935, 3.403, -8.531], [-5.833, -3.35, -8.352], [-4.002, 6.668, -8.306], [-7.681, -0.022, -8.258], [-3.862, 0.063, -8.247], [-5.635, 3.318, -8.229], [-9.547, 3.273, -8.203], [-1.885, 1.169, -7.547], [-7.635, 4.432, -7.493], [-1.972, 7.71, -7.487], [-3.942, -2.184, -7.486], [-3.771, 4.492, -7.405], [-7.708, -2.235, -7.428], [-5.769, 1.114, -7.404], [-7.693, -2.221, -5.104], [-1.923, 7.773, -5.104], [-5.77, 1.11, -5.104], [-7.693, 4.442, -5.104], [-1.923, 1.11, -5.104], [-3.846, 4.442, -5.104], [-3.846, -2.221, -5.104], [-5.77, -1.11, -4.318], [-7.693, 2.221, -4.318], [-3.846, 2.221, -4.318], [-5.77, 5.552, -4.318], [-7.693, -4.442, -4.318], [-1.923, 5.552, -4.318], [-1.923, -1.11, -4.318], [-5.77, -1.11, -1.963], [-7.693, 2.221, -1.963], [-3.846, 2.221, -1.963], [-5.77, 5.552, -1.963], [-7.693, -4.442, -1.963], [-1.923, 5.552, -1.963], [-1.923, -1.11, -1.963], [-3.846, 0.0, -1.178], [-5.77, 3.331, -1.178], [-1.923, 3.331, -1.178], [-3.846, 6.662, -1.178], [-5.77, -3.331, -1.178], [-7.693, 0.0, -1.178], [-1.923, 9.993, -1.178], [-3.846, 0.0, 1.178], [-5.77, 3.331, 1.178], [-1.923, 3.331, 1.178], [-3.846, 6.662, 1.178], [-5.77, -3.331, 1.178], [-7.693, 0.0, 1.178], [-1.923, 9.993, 1.178], [-1.923, 1.11, 1.963], [-3.846, 4.442, 1.963], [-7.693, -2.221, 1.963], [-1.923, 7.773, 1.963], [-3.846, -2.221, 1.963], [-5.77, 1.11, 1.963], [-7.693, 4.442, 1.963], [-1.923, 1.11, 4.318], [-3.846, 4.442, 4.318], [-7.693, -2.221, 4.318], [-1.923, 7.773, 4.318], [-3.846, -2.221, 4.318], [-5.77, 1.11, 4.318], [-7.693, 4.442, 4.318], [-7.693, -4.442, 5.104], [-1.923, 5.552, 5.104], [-5.77, -1.11, 5.104], [-7.693, 2.221, 5.104], [-1.923, -1.11, 5.104], [-3.846, 2.221, 5.104], [-5.77, 5.552, 5.104], [-1.937, 5.534, 7.432], [-5.771, 5.553, 7.456], [-7.722, 2.228, 7.455], [-5.776, -1.128, 7.463], [-3.827, 2.216, 7.461], [-1.938, -1.078, 7.478], [-7.686, -4.46, 7.5], [-7.726, -0.01, 8.161], [-5.766, 3.318, 8.175], [-3.836, 6.683, 8.211], [-1.909, 3.347, 8.28], [-5.752, -3.345, 8.286], [-3.882, 0.004, 8.284], [-1.941, 9.972, 8.35], [-7.775, -0.044, 10.479], [-5.781, 3.328, 10.495], [-3.83, 6.675, 10.552], [-1.878, 3.401, 10.652], [-5.676, -3.367, 10.658], [-3.921, 0.007, 10.663], [-1.971, 9.928, 10.757], [-5.93, 1.129, 11.346], [-2.006, 1.171, 11.364], [-3.878, 4.457, 11.388], [-7.672, 4.372, 11.394], [-7.544, -2.197, 11.435], [-3.779, -2.21, 11.514], [-1.905, 7.678, 11.679], [-3.789, 6.598, 12.774], [-7.506, 1.1, 13.189], [-6.554, -1.466, 13.525], [-2.255, 1.796, 13.598], [-7.064, 3.839, 13.619], [-4.624, 4.238, 13.622], [-4.029, -1.252, 13.722], [-7.661, -4.117, 13.843], [-2.191, 7.117, 14.315], [-7.664, -0.215, 15.016], [-7.901, 2.244, 15.038], [-3.157, 0.373, 15.051], [-2.389, -2.064, 15.066], [-3.482, 2.946, 15.071], [-3.798, 5.579, 15.179], [-6.373, -5.236, 15.228], [-0.676, -0.16, 15.215], [-6.822, -2.731, 15.295], [-4.368, -3.688, 15.291], [-5.472, 1.365, 15.356], [-1.552, 4.509, 15.457], [-4.471, 4.114, 17.233], [-3.529, -0.944, 17.242], [-2.509, 1.843, 17.243], [-7.292, 3.592, 17.28], [-8.367, 0.86, 17.301], [-6.373, -1.324, 17.309], [-3.448, 6.914, 17.356], [-7.372, -4.188, 17.372], [-4.457, -3.637, 18.726], [-0.622, -0.294, 18.711], [-5.424, 1.36, 18.68], [-1.575, 4.674, 18.71], [-6.385, -5.303, 19.604], [-2.536, -1.97, 19.576], [-7.348, -0.3, 19.556], [-3.504, 3.017, 19.548], [-6.868, -2.803, 19.624], [-3.025, 0.52, 19.557], [-7.819, 2.205, 19.558], [-3.98, 5.511, 19.59], [-1.109, 2.193, 20.346], [-4.943, -1.133, 20.335], [-2.053, 7.185, 20.341], [-5.899, 3.853, 20.335], [-5.876, -3.908, 21.851], [-2.031, -0.583, 21.822], [-6.839, 1.09, 21.82], [-2.995, 4.417, 21.827], [-8.81, 3.3, 21.835], [-4.966, 6.626, 21.84], [-7.851, -1.693, 21.839], [-4.005, 1.632, 21.812], [-5.909, 3.864, 23.332], [-2.063, 7.192, 23.322], [-4.941, -1.145, 23.33], [-1.082, 2.192, 23.319], [-7.828, 2.204, 24.065], [-3.989, 5.51, 24.101], [-6.859, -2.798, 24.103], [-3.017, 0.525, 24.032], [-6.38, -5.295, 24.117], [-2.536, -1.978, 24.102], [-7.348, -0.308, 24.081], [-3.5, 3.025, 24.057], [-0.616, -0.289, 24.954], [-4.459, -3.636, 24.987], [-1.569, 4.679, 24.955], [-5.428, 1.359, 24.939]]}, "structure_relaxed_in_r2scan": {"lattice_angstrom": [[-1.923, 9.993, 0.0], [-7.693, -6.662, 0.0], [-0.261, 3.283, 40.576]], "species": ["Sn", "Sn", "Sn", "Sn", "Sn", "Sn", "Sn", "Sn", "Sn", "Sn", "Co", "Sn", "Sn", "Co", "Co", "Co", "Co", "Co", "Co", "Co", "Si", "Si", "Si", "Si", "Si", "Si", "Si", "Si", "Co", "Si", "Si", "Si", "Si", "Si", "Si", "Si", "Si", "Si", "Si", "Si", "Si", "Si", "Si", "Si", "Si", "Si", "Si", "Si", "Si", "Si", "Si", "Si", "Si", "Si", "Si", "Si", "Si", "Si", "Si", "Si", "Si", "Si", "Si", "Si", "Si", "Si", "Si", "Si", "Si", "Si", "Si", "Si", "Si", "Si", "Si", "Si", "Si", "Si", "Si", "Si", "Si", "Si", "Si", "Si", "Si", "Si", "Si", "Si", "Si", "Si", "Si", "Si", "Si", "Si", "Si", "Si", "Si", "Si", "Si", "Si", "Si", "Si", "Si", "Si", "Si", "Si", "Si", "Si", "Si", "Si", "Si", "Si", "Si", "Si", "Si", "Si", "Si", "Si", "Si", "Si", "Si", "Si", "Si", "Si", "Si", "Si", "Si", "Co", "Si", "Si", "Si", "Si", "Si", "Si", "Si", "Si", "Co", "Co", "Co", "Co", "Co", "Co", "Co", "Sn", "Co", "Sn", "Sn", "Sn", "Sn", "Sn", "Sn", "Sn", "Sn", "Sn", "Sn", "Sn", "Sn", "Sn", "Sn", "Sn", "Co", "Co", "Co", "Co", "Co", "Co", "Co", "Co", "Sn", "Sn", "Sn", "Sn", "Sn", "Sn", "Sn", "Sn", "Sn", "Sn", "Sn", "Sn", "Sn", "Sn", "Sn", "Sn", "Co", "Co", "Co", "Co", "Co", "Co", "Co", "Co", "Sn", "Sn", "Sn", "Sn"], "cartesian_positions_angstrom": [[-8.092, -2.478, -14.222], [-2.254, -1.365, -14.246], [-5.169, 5.763, -14.188], [-3.176, 3.565, -14.17], [-4.258, 0.846, -14.158], [-9.035, 2.605, -14.116], [-6.085, -4.61, -14.094], [-7.077, 0.323, -14.094], [-2.3, 6.585, -12.319], [-6.084, 3.086, -12.22], [-4.723, 7.171, -12.185], [-5.269, -1.862, -12.171], [-1.261, 1.263, -12.059], [-7.746, -1.14, -12.04], [-3.258, -0.335, -12.094], [-7.244, -3.494, -11.918], [-8.077, 1.51, -11.917], [-8.387, 4.076, -11.889], [-3.889, 4.65, -11.889], [-3.656, 2.168, -11.915], [-1.7, 3.994, -11.189], [-1.94, -1.45, -10.756], [-5.572, -4.262, -10.577], [-6.926, 0.21, -10.491], [-4.491, 0.582, -10.483], [-9.295, 2.67, -10.438], [-4.969, 5.928, -10.393], [-4.032, 3.319, -10.067], [-7.837, -2.194, -9.644], [-1.966, 3.412, -8.552], [-5.818, -3.346, -8.353], [-3.983, 6.648, -8.293], [-7.678, -0.021, -8.256], [-3.859, 0.059, -8.247], [-5.631, 3.33, -8.221], [-9.556, 3.286, -8.198], [-1.894, 1.185, -7.545], [-7.635, 4.439, -7.488], [-1.965, 7.712, -7.49], [-3.925, -2.192, -7.481], [-3.768, 4.478, -7.387], [-7.668, -2.222, -7.429], [-5.765, 1.116, -7.408], [-7.693, -2.221, -5.104], [-1.923, 7.773, -5.104], [-5.77, 1.11, -5.104], [-7.693, 4.442, -5.104], [-1.923, 1.11, -5.104], [-3.846, 4.442, -5.104], [-3.846, -2.221, -5.104], [-5.77, -1.11, -4.318], [-7.693, 2.221, -4.318], [-3.846, 2.221, -4.318], [-5.77, 5.552, -4.318], [-7.693, -4.442, -4.318], [-1.923, 5.552, -4.318], [-1.923, -1.11, -4.318], [-5.77, -1.11, -1.963], [-7.693, 2.221, -1.963], [-3.846, 2.221, -1.963], [-5.77, 5.552, -1.963], [-7.693, -4.442, -1.963], [-1.923, 5.552, -1.963], [-1.923, -1.11, -1.963], [-3.846, 0.0, -1.178], [-5.77, 3.331, -1.178], [-1.923, 3.331, -1.178], [-3.846, 6.662, -1.178], [-5.77, -3.331, -1.178], [-7.693, 0.0, -1.178], [-1.923, 9.993, -1.178], [-3.846, 0.0, 1.178], [-5.77, 3.331, 1.178], [-1.923, 3.331, 1.178], [-3.846, 6.662, 1.178], [-5.77, -3.331, 1.178], [-7.693, 0.0, 1.178], [-1.923, 9.993, 1.178], [-1.923, 1.11, 1.963], [-3.846, 4.442, 1.963], [-7.693, -2.221, 1.963], [-1.923, 7.773, 1.963], [-3.846, -2.221, 1.963], [-5.77, 1.11, 1.963], [-7.693, 4.442, 1.963], [-1.923, 1.11, 4.318], [-3.846, 4.442, 4.318], [-7.693, -2.221, 4.318], [-1.923, 7.773, 4.318], [-3.846, -2.221, 4.318], [-5.77, 1.11, 4.318], [-7.693, 4.442, 4.318], [-7.693, -4.442, 5.104], [-1.923, 5.552, 5.104], [-5.77, -1.11, 5.104], [-7.693, 2.221, 5.104], [-1.923, -1.11, 5.104], [-3.846, 2.221, 5.104], [-5.77, 5.552, 5.104], [-1.934, 5.538, 7.427], [-5.761, 5.553, 7.458], [-7.719, 2.235, 7.45], [-5.768, -1.13, 7.456], [-3.82, 2.219, 7.464], [-1.934, -1.074, 7.476], [-7.682, -4.456, 7.499], [-7.717, -0.008, 8.134], [-5.756, 3.317, 8.177], [-3.825, 6.69, 8.208], [-1.9, 3.353, 8.282], [-5.744, -3.348, 8.28], [-3.88, 0.007, 8.278], [-1.938, 9.978, 8.343], [-7.781, -0.033, 10.44], [-5.779, 3.32, 10.495], [-3.87, 6.656, 10.544], [-1.881, 3.4, 10.655], [-5.686, -3.36, 10.646], [-3.918, 0.0, 10.651], [-1.959, 9.913, 10.749], [-5.937, 1.112, 11.325], [-1.995, 1.159, 11.348], [-3.879, 4.459, 11.378], [-7.668, 4.376, 11.387], [-7.555, -2.176, 11.406], [-3.787, -2.213, 11.507], [-1.873, 7.666, 11.683], [-3.709, 6.628, 12.763], [-7.52, 1.106, 13.186], [-6.592, -1.476, 13.509], [-2.262, 1.776, 13.58], [-7.043, 3.848, 13.617], [-4.617, 4.229, 13.617], [-4.073, -1.284, 13.722], [-7.69, -4.119, 13.898], [-2.158, 7.107, 14.317], [-7.659, -0.212, 15.022], [-7.894, 2.264, 15.035], [-3.164, 0.364, 15.026], [-2.386, -2.06, 15.043], [-3.474, 2.934, 15.053], [-3.799, 5.581, 15.164], [-6.363, -5.227, 15.222], [-0.673, -0.159, 15.19], [-6.821, -2.73, 15.299], [-4.355, -3.698, 15.297], [-5.468, 1.353, 15.355], [-1.554, 4.517, 15.449], [-4.471, 4.117, 17.221], [-3.541, -0.946, 17.223], [-2.512, 1.833, 17.243], [-7.29, 3.588, 17.282], [-8.374, 0.872, 17.296], [-6.379, -1.326, 17.309], [-3.457, 6.918, 17.345], [-7.369, -4.19, 17.365], [-4.45, -3.639, 18.738], [-0.623, -0.305, 18.753], [-5.433, 1.363, 18.69], [-1.582, 4.682, 18.722], [-6.381, -5.305, 19.587], [-2.543, -1.966, 19.574], [-7.347, -0.303, 19.559], [-3.496, 3.015, 19.545], [-6.866, -2.809, 19.634], [-3.026, 0.516, 19.565], [-7.825, 2.21, 19.596], [-3.982, 5.514, 19.601], [-1.105, 2.195, 20.347], [-4.943, -1.129, 20.336], [-2.053, 7.179, 20.354], [-5.894, 3.851, 20.339], [-5.877, -3.914, 21.868], [-2.041, -0.578, 21.844], [-6.843, 1.084, 21.84], [-2.997, 4.417, 21.84], [-8.81, 3.301, 21.854], [-4.965, 6.635, 21.854], [-7.843, -1.697, 21.85], [-4.007, 1.64, 21.827], [-5.914, 3.868, 23.356], [-2.063, 7.202, 23.341], [-4.942, -1.146, 23.36], [-1.086, 2.193, 23.348], [-7.827, 2.204, 24.091], [-3.984, 5.508, 24.097], [-6.858, -2.791, 24.13], [-3.019, 0.534, 24.058], [-6.388, -5.29, 24.152], [-2.538, -1.971, 24.138], [-7.342, -0.308, 24.124], [-3.504, 3.03, 24.109], [-0.609, -0.294, 24.973], [-4.452, -3.638, 25.006], [-1.569, 4.693, 24.941], [-5.435, 1.365, 24.955]]}}, {"contact_face": "(112)", "contact_strains_percent": [-1.3, -2.5], "area_angstrom2": 89.7, "formula": "Co28Si103Sn45", "electron_barrier_eV": 0.53, "hole_barrier_eV": 0.58, "interface_energy_J_per_m2": 0.91, "depth_of_the_deepest_atom_whose_bonding_differs_from_the_bulks_angstrom": 4.0, "k_mesh": [4, 4, 1], "largest_force_eV_per_angstrom": 0.083, "relaxation_settled": true, "thickest_mixed_layer_angstrom": 1.0, "contact_atoms": 73, "contact_atoms_over_3.6_angstrom_from_the_semiconductors": 43, "structure_from_the_learned_potential": {"lattice_angstrom": [[-1.923, 9.993, 0.0], [-7.693, -6.662, 0.0], [-2.013, 1.488, 37.134]], "species": ["Sn", "Sn", "Sn", "Sn", "Co", "Co", "Co", "Co", "Sn", "Sn", "Sn", "Sn", "Co", "Sn", "Co", "Co", "Sn", "Sn", "Sn", "Sn", "Co", "Co", "Co", "Si", "Si", "Si", "Si", "Si", "Si", "Si", "Si", "Si", "Si", "Si", "Si", "Si", "Si", "Si", "Si", "Si", "Si", "Si", "Si", "Si", "Si", "Si", "Si", "Si", "Si", "Si", "Si", "Si", "Si", "Si", "Si", "Si", "Si", "Si", "Si", "Si", "Si", "Si", "Si", "Si", "Si", "Si", "Si", "Si", "Si", "Si", "Si", "Si", "Si", "Si", "Si", "Si", "Si", "Si", "Si", "Si", "Si", "Si", "Si", "Si", "Si", "Si", "Si", "Si", "Si", "Si", "Si", "Si", "Si", "Si", "Si", "Si", "Si", "Si", "Si", "Si", "Si", "Si", "Si", "Si", "Si", "Si", "Si", "Si", "Si", "Si", "Si", "Si", "Si", "Si", "Si", "Si", "Si", "Si", "Si", "Si", "Si", "Co", "Co", "Si", "Si", "Si", "Si", "Si", "Sn", "Sn", "Sn", "Sn", "Co", "Co", "Co", "Co", "Sn", "Sn", "Sn", "Sn", "Sn", "Sn", "Sn", "Co", "Co", "Sn", "Co", "Co", "Sn", "Sn", "Sn", "Sn", "Co", "Co", "Co", "Co", "Sn", "Sn", "Sn", "Sn", "Sn", "Sn", "Sn", "Sn", "Co", "Co", "Co", "Co", "Sn", "Sn", "Sn", "Sn", "Sn", "Sn", "Sn", "Sn"], "cartesian_positions_angstrom": [[-4.283, -2.424, -16.31], [-4.319, 5.343, -16.239], [-8.159, 2.045, -16.151], [-0.447, 0.953, -16.12], [-1.863, 6.429, -16.275], [-6.71, -3.458, -16.238], [-5.729, 3.106, -16.204], [-2.864, -0.234, -16.053], [-1.515, 3.978, -15.296], [-5.207, 0.533, -15.036], [-3.322, 8.153, -14.451], [-7.574, 4.567, -14.132], [-3.003, 5.656, -14.003], [-6.183, -2.202, -13.943], [-6.838, 2.205, -13.924], [-7.795, -4.219, -13.884], [-8.276, 0.077, -13.794], [-4.572, 3.43, -13.799], [-2.296, 1.005, -13.701], [-5.384, 6.421, -13.273], [-3.865, -0.967, -13.027], [-2.284, 3.342, -12.737], [-7.832, -2.015, -11.902], [-2.269, 5.511, -11.85], [-7.527, 2.184, -11.703], [-7.669, -4.484, -11.664], [-1.953, -1.16, -11.532], [-5.617, -1.163, -11.446], [-3.734, 2.415, -11.232], [-5.816, 5.569, -10.936], [-9.54, 3.267, -10.821], [-3.751, 0.113, -10.724], [-7.626, -0.028, -10.715], [-1.665, 3.429, -10.528], [-5.784, 3.291, -10.507], [-5.887, -3.295, -10.487], [-3.806, 6.684, -10.474], [-9.607, 3.316, -8.39], [-7.691, -0.005, -8.325], [-3.85, -0.006, -8.315], [-1.907, 3.349, -8.213], [-5.786, 3.308, -8.18], [-5.814, -3.327, -8.171], [-3.796, 6.679, -8.161], [-1.907, 1.087, -7.512], [-3.847, -2.215, -7.471], [-5.771, 1.077, -7.468], [-1.875, 7.803, -7.464], [-7.726, 4.425, -7.464], [-3.852, 4.438, -7.451], [-7.703, -2.182, -7.428], [-7.693, -2.221, -5.104], [-1.923, 7.773, -5.104], [-5.77, 1.11, -5.104], [-7.693, 4.442, -5.104], [-1.923, 1.11, -5.104], [-3.846, 4.442, -5.104], [-3.846, -2.221, -5.104], [-5.77, -1.11, -4.318], [-7.693, 2.221, -4.318], [-3.846, 2.221, -4.318], [-5.77, 5.552, -4.318], [-7.693, -4.442, -4.318], [-1.923, 5.552, -4.318], [-1.923, -1.11, -4.318], [-5.77, -1.11, -1.963], [-7.693, 2.221, -1.963], [-3.846, 2.221, -1.963], [-5.77, 5.552, -1.963], [-7.693, -4.442, -1.963], [-1.923, 5.552, -1.963], [-1.923, -1.11, -1.963], [-3.846, 0.0, -1.178], [-5.77, 3.331, -1.178], [-1.923, 3.331, -1.178], [-3.846, 6.662, -1.178], [-5.77, -3.331, -1.178], [-7.693, 0.0, -1.178], [-1.923, 9.993, -1.178], [-3.846, 0.0, 1.178], [-5.77, 3.331, 1.178], [-1.923, 3.331, 1.178], [-3.846, 6.662, 1.178], [-5.77, -3.331, 1.178], [-7.693, 0.0, 1.178], [-1.923, 9.993, 1.178], [-1.923, 1.11, 1.963], [-3.846, 4.442, 1.963], [-7.693, -2.221, 1.963], [-1.923, 7.773, 1.963], [-3.846, -2.221, 1.963], [-5.77, 1.11, 1.963], [-7.693, 4.442, 1.963], [-1.923, 1.11, 4.318], [-3.846, 4.442, 4.318], [-7.693, -2.221, 4.318], [-1.923, 7.773, 4.318], [-3.846, -2.221, 4.318], [-5.77, 1.11, 4.318], [-7.693, 4.442, 4.318], [-7.693, -4.442, 5.104], [-1.923, 5.552, 5.104], [-5.77, -1.11, 5.104], [-7.693, 2.221, 5.104], [-1.923, -1.11, 5.104], [-3.846, 2.221, 5.104], [-5.77, 5.552, 5.104], [-1.853, -1.149, 7.429], [-3.84, 2.232, 7.45], [-5.677, -1.068, 7.471], [-1.821, 5.583, 7.435], [-7.59, 2.384, 7.474], [-7.726, -4.419, 7.488], [-5.813, 5.595, 7.505], [-7.593, 0.13, 8.058], [-3.787, 6.594, 8.208], [-3.714, 0.003, 8.24], [-9.604, 3.316, 8.252], [-5.845, -3.27, 8.285], [-1.97, 3.37, 8.266], [-5.669, 3.418, 8.369], [-8.401, 1.909, 9.724], [-2.499, 5.248, 9.754], [-2.713, 7.584, 10.141], [-8.304, -0.291, 10.224], [-6.566, -3.41, 10.552], [-3.289, 0.008, 10.568], [-5.33, 3.716, 10.728], [-2.314, 2.801, 10.92], [-0.182, 0.376, 11.046], [-3.979, -3.047, 11.486], [-5.929, -0.66, 11.556], [-8.219, -2.055, 11.584], [-7.412, 4.848, 11.677], [-4.527, 1.603, 11.696], [-1.992, -1.522, 11.711], [-7.144, 2.242, 12.078], [-3.146, 5.625, 12.216], [-7.098, -3.637, 13.233], [-3.28, -0.095, 13.341], [-2.285, 8.466, 13.772], [-8.067, -0.468, 13.823], [-4.154, 2.897, 13.874], [-5.715, 0.626, 13.892], [-4.683, 7.24, 13.923], [-6.103, 5.034, 13.945], [-1.79, 4.019, 13.98], [-8.496, 3.928, 13.982], [-5.221, -1.929, 14.674], [-1.343, 1.452, 14.752], [-7.115, 2.261, 15.421], [-3.273, 5.615, 15.473], [-1.874, 9.735, 16.274], [-5.713, 6.418, 16.279], [-6.663, -0.259, 16.235], [-2.833, 3.068, 16.29], [-6.192, -4.71, 16.307], [-2.332, -1.371, 16.255], [-4.283, 0.867, 16.277], [-8.116, -2.464, 16.274], [-5.251, 3.88, 17.076], [-1.396, 7.238, 17.03], [-5.275, -1.952, 17.821], [-1.422, 1.387, 17.856], [-7.704, -1.127, 18.559], [-3.866, 2.189, 18.67], [-6.737, 5.502, 18.602], [-2.877, 8.868, 18.614], [-6.266, 1.105, 18.609], [-2.416, 4.416, 18.623], [-4.316, 6.618, 18.59], [-8.176, 3.287, 18.648], [-3.394, -0.328, 19.446], [-7.253, -3.675, 19.516], [-5.347, 3.773, 20.256], [-1.459, 7.179, 20.197]]}, "structure_relaxed_in_r2scan": {"lattice_angstrom": [[-1.923, 9.993, 0.0], [-7.693, -6.662, 0.0], [-1.989, 1.475, 37.163]], "species": ["Sn", "Sn", "Sn", "Sn", "Co", "Co", "Co", "Co", "Sn", "Sn", "Sn", "Sn", "Co", "Sn", "Co", "Co", "Sn", "Sn", "Sn", "Sn", "Co", "Co", "Co", "Si", "Si", "Si", "Si", "Si", "Si", "Si", "Si", "Si", "Si", "Si", "Si", "Si", "Si", "Si", "Si", "Si", "Si", "Si", "Si", "Si", "Si", "Si", "Si", "Si", "Si", "Si", "Si", "Si", "Si", "Si", "Si", "Si", "Si", "Si", "Si", "Si", "Si", "Si", "Si", "Si", "Si", "Si", "Si", "Si", "Si", "Si", "Si", "Si", "Si", "Si", "Si", "Si", "Si", "Si", "Si", "Si", "Si", "Si", "Si", "Si", "Si", "Si", "Si", "Si", "Si", "Si", "Si", "Si", "Si", "Si", "Si", "Si", "Si", "Si", "Si", "Si", "Si", "Si", "Si", "Si", "Si", "Si", "Si", "Si", "Si", "Si", "Si", "Si", "Si", "Si", "Si", "Si", "Si", "Si", "Si", "Si", "Si", "Co", "Co", "Si", "Si", "Si", "Si", "Si", "Sn", "Sn", "Sn", "Sn", "Co", "Co", "Co", "Co", "Sn", "Sn", "Sn", "Sn", "Sn", "Sn", "Sn", "Co", "Co", "Sn", "Co", "Co", "Sn", "Sn", "Sn", "Sn", "Co", "Co", "Co", "Co", "Sn", "Sn", "Sn", "Sn", "Sn", "Sn", "Sn", "Sn", "Co", "Co", "Co", "Co", "Sn", "Sn", "Sn", "Sn", "Sn", "Sn", "Sn", "Sn"], "cartesian_positions_angstrom": [[-4.302, -2.41, -16.31], [-4.331, 5.332, -16.245], [-8.171, 2.046, -16.161], [-0.455, 0.967, -16.13], [-1.864, 6.438, -16.308], [-6.736, -3.456, -16.256], [-5.727, 3.083, -16.21], [-2.847, -0.227, -16.076], [-1.532, 3.982, -15.315], [-5.196, 0.551, -15.016], [-3.387, 8.137, -14.472], [-7.593, 4.565, -14.165], [-3.029, 5.65, -14.018], [-6.214, -2.207, -13.935], [-6.872, 2.203, -13.92], [-7.817, -4.226, -13.883], [-8.346, 0.105, -13.807], [-4.608, 3.433, -13.78], [-2.315, 1.0, -13.708], [-5.432, 6.416, -13.261], [-3.868, -0.958, -12.896], [-2.31, 3.325, -12.728], [-7.875, -1.989, -11.885], [-2.294, 5.48, -11.884], [-7.52, 2.183, -11.707], [-7.636, -4.471, -11.661], [-1.923, -1.167, -11.514], [-5.654, -1.185, -11.414], [-3.733, 2.401, -11.215], [-5.784, 5.576, -10.889], [-9.53, 3.286, -10.815], [-3.749, 0.109, -10.728], [-7.598, -0.012, -10.7], [-1.657, 3.401, -10.536], [-5.774, 3.288, -10.505], [-5.864, -3.318, -10.474], [-3.758, 6.677, -10.47], [-9.6, 3.322, -8.387], [-7.687, -0.004, -8.313], [-3.852, -0.023, -8.325], [-1.903, 3.339, -8.215], [-5.78, 3.309, -8.177], [-5.81, -3.329, -8.164], [-3.781, 6.676, -8.154], [-1.906, 1.079, -7.516], [-3.838, -2.224, -7.47], [-5.762, 1.077, -7.466], [-1.868, 7.808, -7.458], [-7.719, 4.424, -7.459], [-3.843, 4.434, -7.452], [-7.701, -2.186, -7.426], [-7.693, -2.221, -5.104], [-1.923, 7.773, -5.104], [-5.77, 1.11, -5.104], [-7.693, 4.442, -5.104], [-1.923, 1.11, -5.104], [-3.846, 4.442, -5.104], [-3.846, -2.221, -5.104], [-5.77, -1.11, -4.318], [-7.693, 2.221, -4.318], [-3.846, 2.221, -4.318], [-5.77, 5.552, -4.318], [-7.693, -4.442, -4.318], [-1.923, 5.552, -4.318], [-1.923, -1.11, -4.318], [-5.77, -1.11, -1.963], [-7.693, 2.221, -1.963], [-3.846, 2.221, -1.963], [-5.77, 5.552, -1.963], [-7.693, -4.442, -1.963], [-1.923, 5.552, -1.963], [-1.923, -1.11, -1.963], [-3.846, 0.0, -1.178], [-5.77, 3.331, -1.178], [-1.923, 3.331, -1.178], [-3.846, 6.662, -1.178], [-5.77, -3.331, -1.178], [-7.693, 0.0, -1.178], [-1.923, 9.993, -1.178], [-3.846, 0.0, 1.178], [-5.77, 3.331, 1.178], [-1.923, 3.331, 1.178], [-3.846, 6.662, 1.178], [-5.77, -3.331, 1.178], [-7.693, 0.0, 1.178], [-1.923, 9.993, 1.178], [-1.923, 1.11, 1.963], [-3.846, 4.442, 1.963], [-7.693, -2.221, 1.963], [-1.923, 7.773, 1.963], [-3.846, -2.221, 1.963], [-5.77, 1.11, 1.963], [-7.693, 4.442, 1.963], [-1.923, 1.11, 4.318], [-3.846, 4.442, 4.318], [-7.693, -2.221, 4.318], [-1.923, 7.773, 4.318], [-3.846, -2.221, 4.318], [-5.77, 1.11, 4.318], [-7.693, 4.442, 4.318], [-7.693, -4.442, 5.104], [-1.923, 5.552, 5.104], [-5.77, -1.11, 5.104], [-7.693, 2.221, 5.104], [-1.923, -1.11, 5.104], [-3.846, 2.221, 5.104], [-5.77, 5.552, 5.104], [-1.839, -1.152, 7.427], [-3.841, 2.234, 7.44], [-5.682, -1.074, 7.478], [-1.822, 5.582, 7.426], [-7.591, 2.367, 7.478], [-7.73, -4.426, 7.499], [-5.812, 5.591, 7.498], [-7.599, 0.115, 8.072], [-3.792, 6.588, 8.19], [-3.712, 0.0, 8.23], [-9.595, 3.314, 8.255], [-5.842, -3.275, 8.294], [-1.981, 3.368, 8.265], [-5.657, 3.42, 8.378], [-8.389, 1.901, 9.724], [-2.542, 5.274, 9.744], [-2.722, 7.595, 10.134], [-8.318, -0.293, 10.239], [-6.533, -3.356, 10.582], [-3.294, 0.04, 10.57], [-5.272, 3.724, 10.728], [-2.305, 2.788, 10.902], [-0.162, 0.368, 11.05], [-3.959, -3.039, 11.483], [-5.938, -0.636, 11.518], [-8.273, -2.048, 11.587], [-7.372, 4.869, 11.653], [-4.535, 1.62, 11.696], [-2.005, -1.507, 11.684], [-7.135, 2.258, 12.079], [-3.137, 5.596, 12.234], [-7.11, -3.646, 13.211], [-3.284, -0.093, 13.33], [-2.301, 8.454, 13.762], [-8.074, -0.482, 13.819], [-4.153, 2.875, 13.877], [-5.726, 0.614, 13.891], [-4.679, 7.238, 13.901], [-6.112, 5.035, 13.932], [-1.791, 3.993, 13.997], [-8.502, 3.907, 13.945], [-5.227, -1.938, 14.656], [-1.342, 1.442, 14.758], [-7.122, 2.255, 15.41], [-3.281, 5.601, 15.472], [-1.874, 9.729, 16.271], [-5.712, 6.416, 16.285], [-6.681, -0.259, 16.219], [-2.843, 3.058, 16.289], [-6.18, -4.725, 16.305], [-2.326, -1.385, 16.249], [-4.294, 0.868, 16.28], [-8.121, -2.459, 16.279], [-5.242, 3.884, 17.093], [-1.401, 7.237, 17.036], [-5.28, -1.956, 17.806], [-1.412, 1.39, 17.849], [-7.703, -1.112, 18.573], [-3.848, 2.195, 18.678], [-6.733, 5.508, 18.609], [-2.871, 8.876, 18.631], [-6.258, 1.092, 18.602], [-2.396, 4.408, 18.627], [-4.313, 6.617, 18.602], [-8.166, 3.293, 18.652], [-3.375, -0.326, 19.453], [-7.228, -3.668, 19.537], [-5.333, 3.767, 20.257], [-1.447, 7.166, 20.201]]}}, {"contact_face": "(112)", "contact_strains_percent": [-1.3, -2.5], "area_angstrom2": 89.7, "formula": "Co20Si114Sn38", "electron_barrier_eV": 0.74, "hole_barrier_eV": 0.38, "interface_energy_J_per_m2": 0.76, "k_mesh": [4, 4, 1], "largest_force_eV_per_angstrom": 0.037, "relaxation_settled": true, "thickest_mixed_layer_angstrom": 0.4, "contact_atoms": 58, "contact_atoms_over_3.6_angstrom_from_the_semiconductors": 32, "structure_from_the_learned_potential": {"lattice_angstrom": [[-1.923, 9.993, 0.0], [-7.693, -6.662, 0.0], [-0.319, -4.801, 37.184]], "species": ["Sn", "Sn", "Sn", "Sn", "Co", "Co", "Co", "Co", "Sn", "Sn", "Sn", "Sn", "Co", "Co", "Sn", "Co", "Co", "Sn", "Sn", "Sn", "Si", "Sn", "Si", "Si", "Si", "Si", "Si", "Si", "Si", "Si", "Si", "Si", "Si", "Si", "Si", "Si", "Si", "Si", "Si", "Si", "Si", "Si", "Si", "Si", "Si", "Si", "Si", "Si", "Si", "Si", "Si", "Si", "Si", "Si", "Si", "Si", "Si", "Si", "Si", "Si", "Si", "Si", "Si", "Si", "Si", "Si", "Si", "Si", "Si", "Si", "Si", "Si", "Si", "Si", "Si", "Si", "Si", "Si", "Si", "Si", "Si", "Si", "Si", "Si", "Si", "Si", "Si", "Si", "Si", "Si", "Si", "Si", "Si", "Si", "Si", "Si", "Si", "Si", "Si", "Si", "Si", "Si", "Si", "Si", "Si", "Si", "Si", "Si", "Si", "Si", "Si", "Si", "Si", "Si", "Si", "Si", "Si", "Si", "Si", "Si", "Si", "Si", "Si", "Si", "Si", "Si", "Si", "Si", "Si", "Si", "Si", "Si", "Si", "Si", "Sn", "Si", "Sn", "Sn", "Sn", "Co", "Co", "Sn", "Co", "Co", "Sn", "Sn", "Sn", "Sn", "Co", "Co", "Co", "Co", "Sn", "Sn", "Sn", "Sn", "Sn", "Sn", "Sn", "Sn", "Co", "Co", "Co", "Co", "Sn", "Sn", "Sn", "Sn", "Sn", "Sn", "Sn", "Sn"], "cartesian_positions_angstrom": [[-2.496, 8.296, -16.339], [-7.278, 2.165, -16.295], [-6.305, -2.821, -16.26], [-1.538, 3.309, -16.24], [-2.705, 5.66, -16.338], [-6.073, -0.191, -16.303], [-1.75, 0.653, -16.296], [-7.001, 4.796, -16.191], [-3.667, -1.042, -15.252], [-4.619, 3.896, -15.17], [-7.3, -5.595, -14.678], [-8.228, -0.496, -14.656], [-5.892, -1.518, -13.967], [-1.383, -0.739, -13.961], [-3.644, 6.676, -13.95], [-7.012, 3.219, -13.972], [-2.321, 4.501, -13.949], [-5.6, 1.053, -13.856], [-4.631, -3.929, -13.78], [-2.649, 1.692, -13.719], [-8.84, 1.936, -13.626], [-7.749, -3.124, -13.257], [-1.831, -1.05, -11.684], [-5.763, -1.189, -11.66], [-2.027, 5.373, -11.667], [-7.67, 2.281, -11.547], [-5.819, 5.586, -11.276], [-3.749, 2.123, -11.272], [-7.679, -4.383, -11.016], [-7.728, -0.062, -10.824], [-3.802, 6.709, -10.719], [-5.715, 3.313, -10.684], [-3.829, -0.13, -10.677], [-9.6, 3.311, -10.603], [-5.742, -3.25, -10.427], [-1.961, 3.354, -10.411], [-7.703, -0.0, -8.389], [-3.824, 6.676, -8.321], [-3.837, -0.03, -8.304], [-5.762, 3.312, -8.287], [-9.61, 3.326, -8.246], [-5.741, -3.302, -8.125], [-1.939, 3.352, -8.112], [-5.773, 1.08, -7.508], [-1.902, 7.76, -7.482], [-7.682, 4.432, -7.461], [-1.931, 1.094, -7.46], [-3.877, 4.47, -7.456], [-7.688, -2.179, -7.445], [-3.795, -2.213, -7.441], [-7.693, -2.221, -5.104], [-1.923, 7.773, -5.104], [-5.77, 1.11, -5.104], [-7.693, 4.442, -5.104], [-1.923, 1.11, -5.104], [-3.846, 4.442, -5.104], [-3.846, -2.221, -5.104], [-5.77, -1.11, -4.318], [-7.693, 2.221, -4.318], [-3.846, 2.221, -4.318], [-5.77, 5.552, -4.318], [-7.693, -4.442, -4.318], [-1.923, 5.552, -4.318], [-1.923, -1.11, -4.318], [-5.77, -1.11, -1.963], [-7.693, 2.221, -1.963], [-3.846, 2.221, -1.963], [-5.77, 5.552, -1.963], [-7.693, -4.442, -1.963], [-1.923, 5.552, -1.963], [-1.923, -1.11, -1.963], [-3.846, 0.0, -1.178], [-5.77, 3.331, -1.178], [-1.923, 3.331, -1.178], [-3.846, 6.662, -1.178], [-5.77, -3.331, -1.178], [-7.693, 0.0, -1.178], [-1.923, 9.993, -1.178], [-3.846, 0.0, 1.178], [-5.77, 3.331, 1.178], [-1.923, 3.331, 1.178], [-3.846, 6.662, 1.178], [-5.77, -3.331, 1.178], [-7.693, 0.0, 1.178], [-1.923, 9.993, 1.178], [-1.923, 1.11, 1.963], [-3.846, 4.442, 1.963], [-7.693, -2.221, 1.963], [-1.923, 7.773, 1.963], [-3.846, -2.221, 1.963], [-5.77, 1.11, 1.963], [-7.693, 4.442, 1.963], [-1.923, 1.11, 4.318], [-3.846, 4.442, 4.318], [-7.693, -2.221, 4.318], [-1.923, 7.773, 4.318], [-3.846, -2.221, 4.318], [-5.77, 1.11, 4.318], [-7.693, 4.442, 4.318], [-7.693, -4.442, 5.104], [-1.923, 5.552, 5.104], [-5.77, -1.11, 5.104], [-7.693, 2.221, 5.104], [-1.923, -1.11, 5.104], [-3.846, 2.221, 5.104], [-5.77, 5.552, 5.104], [-5.822, 5.547, 7.441], [-1.928, 5.51, 7.445], [-5.739, -1.14, 7.454], [-7.682, 2.236, 7.46], [-1.934, -1.103, 7.462], [-7.719, -4.428, 7.481], [-3.843, 2.25, 7.507], [-7.678, -0.023, 8.113], [-3.875, 6.631, 8.128], [-7.697, -6.657, 8.241], [-3.853, 0.018, 8.285], [-5.778, 3.364, 8.303], [-5.797, -3.346, 8.319], [-1.916, 3.334, 8.391], [-7.652, -0.024, 10.413], [-3.875, 6.579, 10.431], [-0.015, 0.018, 10.597], [-5.793, 3.46, 10.676], [-3.9, 0.016, 10.681], [-5.817, -3.381, 10.717], [-1.888, 3.393, 10.825], [-1.936, 7.714, 11.011], [-3.801, -2.257, 11.272], [-5.864, 1.208, 11.27], [-1.946, 1.048, 11.54], [-7.588, -2.043, 11.669], [-3.858, 4.515, 11.663], [-7.79, 4.378, 11.687], [-1.874, 6.455, 13.25], [-0.786, 1.395, 13.621], [-6.974, 1.638, 13.715], [-4.992, 7.259, 13.777], [-4.025, 2.276, 13.855], [-7.303, -1.172, 13.944], [-2.608, 0.104, 13.968], [-5.977, -3.344, 13.951], [-8.242, 4.067, 13.96], [-3.732, 4.847, 13.963], [-1.396, 3.823, 14.647], [-2.322, 8.926, 14.679], [-5.002, -0.56, 15.165], [-5.958, 4.379, 15.246], [-2.619, -1.466, 16.187], [-7.874, 2.677, 16.288], [-3.548, 3.519, 16.296], [-6.921, -2.331, 16.331], [-8.086, 0.022, 16.236], [-3.316, 6.15, 16.256], [-2.344, 1.164, 16.293], [-7.127, -4.966, 16.337], [-5.468, 1.821, 16.966], [-4.506, -3.15, 16.975], [-2.34, 8.864, 17.784], [-1.377, 3.896, 17.796], [-4.272, 7.187, 18.566], [-3.304, 2.182, 18.567], [-7.595, 1.334, 18.61], [-6.638, -3.654, 18.609], [-3.555, -0.465, 18.575], [-4.525, 4.552, 18.573], [-7.34, 3.97, 18.608], [-6.388, -1.006, 18.607], [-0.874, 1.297, 19.386], [-1.833, 6.322, 19.402], [-5.439, 1.684, 20.207], [-4.477, -3.288, 20.214]]}, "structure_relaxed_in_r2scan": {"lattice_angstrom": [[-1.923, 9.993, 0.0], [-7.693, -6.662, 0.0], [-0.347, -4.799, 37.19]], "species": ["Sn", "Sn", "Sn", "Sn", "Co", "Co", "Co", "Co", "Sn", "Sn", "Sn", "Sn", "Co", "Co", "Sn", "Co", "Co", "Sn", "Sn", "Sn", "Si", "Sn", "Si", "Si", "Si", "Si", "Si", "Si", "Si", "Si", "Si", "Si", "Si", "Si", "Si", "Si", "Si", "Si", "Si", "Si", "Si", "Si", "Si", "Si", "Si", "Si", "Si", "Si", "Si", "Si", "Si", "Si", "Si", "Si", "Si", "Si", "Si", "Si", "Si", "Si", "Si", "Si", "Si", "Si", "Si", "Si", "Si", "Si", "Si", "Si", "Si", "Si", "Si", "Si", "Si", "Si", "Si", "Si", "Si", "Si", "Si", "Si", "Si", "Si", "Si", "Si", "Si", "Si", "Si", "Si", "Si", "Si", "Si", "Si", "Si", "Si", "Si", "Si", "Si", "Si", "Si", "Si", "Si", "Si", "Si", "Si", "Si", "Si", "Si", "Si", "Si", "Si", "Si", "Si", "Si", "Si", "Si", "Si", "Si", "Si", "Si", "Si", "Si", "Si", "Si", "Si", "Si", "Si", "Si", "Si", "Si", "Si", "Si", "Si", "Sn", "Si", "Sn", "Sn", "Sn", "Co", "Co", "Sn", "Co", "Co", "Sn", "Sn", "Sn", "Sn", "Co", "Co", "Co", "Co", "Sn", "Sn", "Sn", "Sn", "Sn", "Sn", "Sn", "Sn", "Co", "Co", "Co", "Co", "Sn", "Sn", "Sn", "Sn", "Sn", "Sn", "Sn", "Sn"], "cartesian_positions_angstrom": [[-2.494, 8.299, -16.341], [-7.238, 2.171, -16.286], [-6.292, -2.812, -16.24], [-1.529, 3.307, -16.221], [-2.676, 5.671, -16.355], [-6.056, -0.198, -16.313], [-1.762, 0.655, -16.278], [-6.972, 4.804, -16.159], [-3.665, -1.022, -15.224], [-4.605, 3.914, -15.151], [-7.294, -5.588, -14.678], [-8.221, -0.492, -14.663], [-5.898, -1.494, -13.947], [-1.369, -0.741, -13.946], [-3.612, 6.685, -13.952], [-7.017, 3.218, -13.942], [-2.307, 4.526, -13.947], [-5.609, 1.044, -13.849], [-4.646, -3.915, -13.782], [-2.603, 1.705, -13.704], [-8.827, 1.948, -13.649], [-7.74, -3.13, -13.246], [-1.854, -1.043, -11.669], [-5.779, -1.17, -11.637], [-2.043, 5.365, -11.654], [-7.689, 2.255, -11.512], [-5.826, 5.6, -11.276], [-3.78, 2.105, -11.261], [-7.684, -4.393, -10.997], [-7.749, -0.077, -10.81], [-3.804, 6.709, -10.711], [-5.737, 3.318, -10.705], [-3.842, -0.139, -10.661], [-9.618, 3.301, -10.597], [-5.752, -3.242, -10.426], [-1.977, 3.341, -10.417], [-7.714, -0.002, -8.38], [-3.832, 6.678, -8.311], [-3.848, -0.034, -8.288], [-5.762, 3.314, -8.296], [-9.615, 3.324, -8.24], [-5.747, -3.301, -8.119], [-1.947, 3.342, -8.111], [-5.782, 1.085, -7.509], [-1.908, 7.76, -7.478], [-7.683, 4.429, -7.468], [-1.937, 1.088, -7.459], [-3.878, 4.469, -7.458], [-7.696, -2.182, -7.447], [-3.802, -2.215, -7.436], [-7.693, -2.221, -5.104], [-1.923, 7.773, -5.104], [-5.77, 1.11, -5.104], [-7.693, 4.442, -5.104], [-1.923, 1.11, -5.104], [-3.846, 4.442, -5.104], [-3.846, -2.221, -5.104], [-5.77, -1.11, -4.318], [-7.693, 2.221, -4.318], [-3.846, 2.221, -4.318], [-5.77, 5.552, -4.318], [-7.693, -4.442, -4.318], [-1.923, 5.552, -4.318], [-1.923, -1.11, -4.318], [-5.77, -1.11, -1.963], [-7.693, 2.221, -1.963], [-3.846, 2.221, -1.963], [-5.77, 5.552, -1.963], [-7.693, -4.442, -1.963], [-1.923, 5.552, -1.963], [-1.923, -1.11, -1.963], [-3.846, 0.0, -1.178], [-5.77, 3.331, -1.178], [-1.923, 3.331, -1.178], [-3.846, 6.662, -1.178], [-5.77, -3.331, -1.178], [-7.693, 0.0, -1.178], [-1.923, 9.993, -1.178], [-3.846, 0.0, 1.178], [-5.77, 3.331, 1.178], [-1.923, 3.331, 1.178], [-3.846, 6.662, 1.178], [-5.77, -3.331, 1.178], [-7.693, 0.0, 1.178], [-1.923, 9.993, 1.178], [-1.923, 1.11, 1.963], [-3.846, 4.442, 1.963], [-7.693, -2.221, 1.963], [-1.923, 7.773, 1.963], [-3.846, -2.221, 1.963], [-5.77, 1.11, 1.963], [-7.693, 4.442, 1.963], [-1.923, 1.11, 4.318], [-3.846, 4.442, 4.318], [-7.693, -2.221, 4.318], [-1.923, 7.773, 4.318], [-3.846, -2.221, 4.318], [-5.77, 1.11, 4.318], [-7.693, 4.442, 4.318], [-7.693, -4.442, 5.104], [-1.923, 5.552, 5.104], [-5.77, -1.11, 5.104], [-7.693, 2.221, 5.104], [-1.923, -1.11, 5.104], [-3.846, 2.221, 5.104], [-5.77, 5.552, 5.104], [-5.814, 5.546, 7.436], [-1.921, 5.513, 7.447], [-5.739, -1.137, 7.458], [-7.681, 2.243, 7.459], [-1.935, -1.098, 7.468], [-7.707, -4.429, 7.477], [-3.834, 2.248, 7.509], [-7.67, -0.01, 8.111], [-3.869, 6.633, 8.118], [-7.695, -6.655, 8.239], [-3.855, 0.02, 8.295], [-5.769, 3.365, 8.287], [-5.785, -3.347, 8.31], [-1.902, 3.332, 8.38], [-7.641, -0.009, 10.417], [-3.866, 6.574, 10.425], [0.001, 0.03, 10.596], [-5.776, 3.471, 10.66], [-3.881, 0.014, 10.703], [-5.813, -3.377, 10.711], [-1.869, 3.409, 10.809], [-1.934, 7.724, 10.995], [-3.792, -2.268, 11.274], [-5.838, 1.226, 11.26], [-1.929, 1.076, 11.509], [-7.575, -2.034, 11.654], [-3.839, 4.501, 11.635], [-7.764, 4.374, 11.667], [-1.878, 6.461, 13.244], [-0.791, 1.383, 13.646], [-7.016, 1.627, 13.703], [-4.972, 7.246, 13.781], [-4.009, 2.287, 13.847], [-7.312, -1.196, 13.945], [-2.601, 0.114, 13.94], [-6.005, -3.353, 13.95], [-8.25, 4.073, 13.944], [-3.72, 4.825, 13.946], [-1.396, 3.823, 14.662], [-2.324, 8.92, 14.676], [-5.012, -0.582, 15.148], [-5.953, 4.354, 15.222], [-2.645, -1.473, 16.156], [-7.854, 2.677, 16.275], [-3.56, 3.529, 16.311], [-6.94, -2.34, 16.353], [-8.088, 0.024, 16.218], [-3.324, 6.144, 16.236], [-2.378, 1.16, 16.284], [-7.122, -4.968, 16.339], [-5.474, 1.81, 16.957], [-4.51, -3.151, 16.975], [-2.346, 8.858, 17.76], [-1.386, 3.893, 17.809], [-4.278, 7.193, 18.566], [-3.31, 2.179, 18.569], [-7.606, 1.332, 18.62], [-6.65, -3.648, 18.619], [-3.564, -0.466, 18.584], [-4.537, 4.558, 18.57], [-7.347, 3.967, 18.617], [-6.396, -1.002, 18.603], [-0.883, 1.302, 19.378], [-1.845, 6.329, 19.428], [-5.452, 1.682, 20.212], [-4.488, -3.278, 20.23]]}}], "notes_on_the_results": {"notes": ["in 1 of its 4 cells the two crystals have mixed, so the interface isn't abrupt: the barrier there is that of the mixed layer found, and not of the contact's own crystal and face, and the interface energy includes the heat of that reaction, as far as this thin cell and short search let it go"]}, "run_times": ["structure search with the learned potential PET-MAD, 7 runs (152 to 208 atoms): 775 to 1,169 s each on 16 vCPUs (AMD EPYC).", "r²SCAN relaxation in our DFT code, 4 runs (152 to 196 atoms): 131 to 277 s each on 16 vCPUs (AMD EPYC).", "r²SCAN single point in our DFT code (152 atoms): 398 s on 16 vCPUs (AMD EPYC).", "r²SCAN single point in our DFT code (196 atoms): 152 s on 60 vCPUs (AMD EPYC).", "r²SCAN single point in our DFT code, 2 runs (172 to 176 atoms): 326 to 667 s each on 16 vCPUs (Intel Xeon)."]}